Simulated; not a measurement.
{"series": "Br atoms through sheets with no defect", "what_changes": "the sheet", "about": "These values are gathered from the members' own records, and the series may have further members that aren't given here. A pair of members is compared in the methods that have both. The methods disagree on it if two put it in opposite orders, each by more than any stated margin, and it's otherwise too close to tell if one is within that margin. Signs are counted likewise. A percentage is null where the mean size is within the margin. Agreement between methods doesn't show that they're right.", "quantities": [{"quantity": "the barrier for one neutral atom to pass through, from where it lands on the upper face (0 where it falls into the opening; a low one can hide a deep trap, as it leaves out the energy to get away), in eV", "methods_and_checks": ["Plane-wave PAW DFT in VASP 6.6.1, on a neutral, free-standing sheet. r²SCAN+rVV10 (in TaS₂ and NbS₂, rev-vdW-DF2) relaxed the minima and paths, which the learned potential PET-MAD-S 1.6 proposed, and the other functionals are single points at its structures. Energies are static, with no zero-point terms. This kind missed its only measured barrier: r²SCAN+rVV10 gives 4.2 eV for H through flat graphene, four times the 1.0 eV that one lab infers for it (Sun et al., arXiv:1912.09220), perhaps of another process. H's binding to graphene is within 3% of a value inferred from its lifetime on graphite, and Si's bond in graphene's vacancy within 4% of its imaged length. Six of seven observed sites or moments are right. The exception is H on h-BN, which is seen on B in a thin film, and here rests unbonded. Nothing is checked for the chalcogenides, or for a barrier at a defect. The search can miss a lower path or minimum. Two random cases that were searched again, harder and from another seed, gave the same within 1 meV, which is too few to say how often. The cell's size is still untested for atoms. The other functionals are at the main one's lattice constant, so part of their spread is strain. In graphene and h-BN, RPBE gains about 0.8 eV for each Å by which the sheet's bonds lengthen in all, which can be most of a low barrier, and rev-vdW-DF2 a third of that. "], "members": [{"member": "graphene", "note": "In r²SCAN+rVV10 the top lies 14.2 eV over the free atom, so a landed atom leaves the sheet more easily than it passes, unless leaving has as high a barrier, which wasn't calculated. The finer k-mesh moved r²SCAN+rVV10's binding energy by 0.12 eV (17%), so it probably depends on the cell's size too.", "r²SCAN+rVV10": 14.97, "HSE06+D3(BJ)": 15.41, "rev-vdW-DF2": 14.06, "RPBE+D3(0)": 13.82}, {"member": "monolayer 1H-MoS₂", "note": "In r²SCAN+rVV10 the top lies 8.1 eV over the free atom, so a landed atom leaves the sheet more easily than it passes, unless leaving has as high a barrier, which wasn't calculated. ", "r²SCAN+rVV10": 8.8, "HSE06+D3(BJ)": 8.21, "rev-vdW-DF2": 8.28, "RPBE+D3(0)": 8.88}, {"member": "monolayer 1H-WSe₂", "note": "In r²SCAN+rVV10 the top lies 7.0 eV over the free atom, so a landed atom leaves the sheet more easily than it passes, unless leaving has as high a barrier, which wasn't calculated.", "r²SCAN+rVV10": 7.82, "HSE06+D3(BJ)": 7.41, "rev-vdW-DF2": 7.53, "RPBE+D3(0)": 8.07}, {"member": "monolayer 1H-WS₂", "note": "In r²SCAN+rVV10 the top lies 9.2 eV over the free atom, so a landed atom leaves the sheet more easily than it passes, unless leaving has as high a barrier, which wasn't calculated.", "r²SCAN+rVV10": 9.84, "HSE06+D3(BJ)": 9.4, "rev-vdW-DF2": 9.37, "RPBE+D3(0)": 9.96}, {"member": "monolayer h-BN", "note": "In r²SCAN+rVV10 the top lies 10.1 eV over the free atom, so a landed atom leaves the sheet more easily than it passes, unless leaving has as high a barrier, which wasn't calculated.", "r²SCAN+rVV10": 10.59, "HSE06+D3(BJ)": 10.9, "rev-vdW-DF2": 10.02, "RPBE+D3(0)": 9.72}], "agreement": {"margin": 0.1, "all methods": {"on_each_member's_sign": {"agree": 5, "disagree": 0}, "on_each_pair's_order": {"agree": 9, "disagree": 1}}, "HSE06+D3(BJ) against r²SCAN+rVV10": {"on_each_member's_sign": {"agree": 5, "disagree": 0}, "on_each_pair's_order": {"agree": 10, "disagree": 0}, "mean_difference": -0.138, "mean_absolute_difference_as_percent_of_the_mean_size": 4.2, "mean_absolute_difference_in_changes_between_members_as_percent_of_their_mean_size": 17.5}, "rev-vdW-DF2 against r²SCAN+rVV10": {"on_each_member's_sign": {"agree": 5, "disagree": 0}, "on_each_pair's_order": {"agree": 10, "disagree": 0}, "mean_difference": -0.552, "mean_absolute_difference_as_percent_of_the_mean_size": 5.3, "mean_absolute_difference_in_changes_between_members_as_percent_of_their_mean_size": 8.3}, "RPBE+D3(0) against r²SCAN+rVV10": {"on_each_member's_sign": {"agree": 5, "disagree": 0}, "on_each_pair's_order": {"agree": 9, "disagree": 1}, "mean_difference": -0.314, "mean_absolute_difference_as_percent_of_the_mean_size": 4.7, "mean_absolute_difference_in_changes_between_members_as_percent_of_their_mean_size": 23.6}}}, {"quantity": "the atom's binding energy in the deepest minimum that was found at the opening with the sheet's atoms in their places, from the free atom (positive where it binds), in eV", "methods_and_checks": ["Plane-wave PAW DFT in VASP 6.6.1, on a neutral, free-standing sheet. r²SCAN+rVV10 (in TaS₂ and NbS₂, rev-vdW-DF2) relaxed the minima and paths, which the learned potential PET-MAD-S 1.6 proposed, and the other functionals are single points at its structures. Energies are static, with no zero-point terms. This kind missed its only measured barrier: r²SCAN+rVV10 gives 4.2 eV for H through flat graphene, four times the 1.0 eV that one lab infers for it (Sun et al., arXiv:1912.09220), perhaps of another process. H's binding to graphene is within 3% of a value inferred from its lifetime on graphite, and Si's bond in graphene's vacancy within 4% of its imaged length. Six of seven observed sites or moments are right. The exception is H on h-BN, which is seen on B in a thin film, and here rests unbonded. Nothing is checked for the chalcogenides, or for a barrier at a defect. The search can miss a lower path or minimum. Two random cases that were searched again, harder and from another seed, gave the same within 1 meV, which is too few to say how often. The cell's size is still untested for atoms. The other functionals are at the main one's lattice constant, so part of their spread is strain. In graphene and h-BN, RPBE gains about 0.8 eV for each Å by which the sheet's bonds lengthen in all, which can be most of a low barrier, and rev-vdW-DF2 a third of that. "], "members": [{"member": "graphene", "note": "The finer k-mesh moved r²SCAN+rVV10's binding energy by 0.12 eV (17%), so it probably depends on the cell's size too.", "r²SCAN+rVV10": 0.74, "HSE06+D3(BJ)": 0.58, "rev-vdW-DF2": 0.86, "RPBE+D3(0)": 0.8}, {"member": "monolayer 1H-MoS₂", "r²SCAN+rVV10": 0.71, "HSE06+D3(BJ)": 0.74, "rev-vdW-DF2": 0.83, "RPBE+D3(0)": 0.72}, {"member": "monolayer 1H-WSe₂", "r²SCAN+rVV10": 0.82, "HSE06+D3(BJ)": 0.85, "rev-vdW-DF2": 0.97, "RPBE+D3(0)": 0.89}, {"member": "monolayer 1H-WS₂", "r²SCAN+rVV10": 0.68, "HSE06+D3(BJ)": 0.71, "rev-vdW-DF2": 0.81, "RPBE+D3(0)": 0.71}, {"member": "monolayer h-BN", "r²SCAN+rVV10": 0.52, "HSE06+D3(BJ)": 0.43, "rev-vdW-DF2": 0.59, "RPBE+D3(0)": 0.48}], "agreement": {"margin": 0.1, "all methods": {"on_each_member's_sign": {"agree": 5, "disagree": 0}, "on_each_pair's_order": {"agree": 6, "disagree": 0, "too_close_to_tell": 4}}, "HSE06+D3(BJ) against r²SCAN+rVV10": {"on_each_member's_sign": {"agree": 5, "disagree": 0}, "on_each_pair's_order": {"agree": 6, "disagree": 0, "too_close_to_tell": 4}, "mean_difference": -0.032, "mean_absolute_difference_as_percent_of_the_mean_size": 9.8, "mean_absolute_difference_in_changes_between_members_as_percent_of_their_mean_size": 75.8}, "rev-vdW-DF2 against r²SCAN+rVV10": {"on_each_member's_sign": {"agree": 5, "disagree": 0}, "on_each_pair's_order": {"agree": 6, "disagree": 0, "too_close_to_tell": 4}, "mean_difference": 0.118, "mean_absolute_difference_as_percent_of_the_mean_size": 17.0, "mean_absolute_difference_in_changes_between_members_as_percent_of_their_mean_size": 25.8}, "RPBE+D3(0) against r²SCAN+rVV10": {"on_each_member's_sign": {"agree": 5, "disagree": 0}, "on_each_pair's_order": {"agree": 6, "disagree": 0, "too_close_to_tell": 4}, "mean_difference": 0.026, "mean_absolute_difference_as_percent_of_the_mean_size": 6.1, "mean_absolute_difference_in_changes_between_members_as_percent_of_their_mean_size": 40.9}}}]}